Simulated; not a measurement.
{"formula": "LiCeOSe", "space_group": "P4/nmm", "property": "Bader charges", "method": {"name": "r²SCAN, with Bader's analysis of the density", "program": "our DFT code", "known_error": "In our tests on over 100 crystals, our DFT code's and VASP's mean charges of an element differed by 0.01 e in the median, and by about 0.3 e at most, in perchlorates, where our DFT code's match a calculation with all the electrons."}, "notes": ["A Bader charge is not an oxidation state: in a salt it's usually smaller, and in an alloy it also counts how the atoms share the space.", "Our own script averages the atoms' charges, and gives any maximum of the density on a bond between two like atoms of a non-metal or metalloid to those atoms.", "The remaining notes are on the crystal's structure and ground state.", "r²SCAN leaves the 4f electron of trivalent Ce at the Fermi level, which can make an insulator a metal. A partly filled 4f shell has several states in r²SCAN, and a calculation can end in one that is up to 0.1 eV per atom above the lowest.", "Beside the open 4f shell of trivalent Ce, Eu or Yb, the gap in r²SCAN usually opens at the 4f levels, and was 4 to 8 times too narrow in our tests on five oxides.", "r²SCAN can choose the wrong magnetic order, or give one to a crystal that really has none."], "caution": "The crystal's structure or ground state is in some doubt; see the notes after the results.", "structure": {"origin_choice": 2, "cell": {"a": 4.055, "c": 9.016}, "sites": [["Li", "2a", 0.75, 0.25, 0], ["Ce", "2c", 0.25, 0.25, 0.3672], ["O", "2b", 0.75, 0.25, 0.5], ["Se", "2c", 0.25, 0.25, 0.8282]], "relaxed_in": "r²SCAN", "starting_structure": "a calculated one from the Open Quantum Materials Database"}, "values": {"mean_charges_e": {"Li": 0.87, "Ce": 2.03, "O": -1.33, "Se": -1.57}, "mean_basin_volumes_Å3": {"Li": 3.5, "Ce": 19.3, "O": 13.0, "Se": 38.2}}, "ground_state": {"method": "r²SCAN", "program": "our DFT code", "energy_above_hull_meV_per_atom": 0, "magnetic_order": "antiferromagnetic", "kind_of_order_is_decided_in_this_method": false}, "notes_on_the_results": {"notes": ["The remaining notes are on the crystal's structure and ground state.", "The magnetic order is undecided, since the states that were compared may fill their orbitals differently.", "In its magnetic order, a distortion shifts atoms by up to 0.01 Å, which is averaged out in the structure that is given."]}, "run_times": {"this_property": ["Our DFT code, r²SCAN single point with Bader charges (16 atoms, 126 k-points, spin-polarised): 2.0 min on 16 vCPUs (AMD EPYC)."]}}